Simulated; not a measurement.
{"formula": "Bi3InO6", "space_group": "R-3", "property": "dielectric response", "method": {"name": "r²SCAN perturbation theory, at 0 K", "program": "dft", "known_error": "In our tests of r²SCAN on salts of Pb or Bi, without spin–orbit coupling, the static permittivity was typically 17% from the measured one and up to 68% (12 crystals), and no electronic permittivity under 10 was compared with a measurement."}, "notes": ["The indices and the reflectance, at normal incidence, hold well below the gap and above the vibrations, and the polarisability is by Clausius and Mossotti's relation. A single permittivity is a mean over directions, and the single index and the reflectance follow from the mean electronic permittivity. The principal indices are listed lowest first, and the birefringence is their spread.", "Tensors have x along a and y in the plane of a and b, and a Born tensor is that of the atom at its site's listed position, with a row for each direction of the field. An element's sites are numbered in the structure's order.", "The listed frequencies are harmonic, at Γ and transverse, with each degenerate set given once. Stability away from Γ wasn't calculated.", "The remaining notes are on the crystal's structure and ground state.", "With spin–orbit coupling a gap in r²SCAN is usually too narrow, so it needn't be nearer the real one than the gap without."], "values": {"static_permittivity": 24.0, "electronic_permittivity": 5.31, "ionic_permittivity": 18.7, "refractive_index": 2.3, "principal_refractive_indices": [2.23, 2.34, 2.34], "birefringence": 0.11, "reflectance_below_the_gap": 0.156, "electronic_polarisability_Å3_per_formula_unit": 23.3, "static_permittivity_tensor": [[28.4, 0, 0], [0, 28.4, 0], [0, 0, 15.2]], "electronic_permittivity_tensor": [[5.47, 0, 0], [0, 5.47, 0], [0, 0, 4.97]], "born_charges_e": [{"site": "Bi", "mean": 4.03, "tensor": [[4.29, 0.08, 0.16], [0.2, 4.14, 1.0], [0.36, 0.28, 3.65]]}, {"site": "In1", "mean": 3.28, "tensor": [[2.78, -0.01, 0], [0.01, 2.78, 0], [0, 0, 4.29]]}, {"site": "In2", "mean": 3.77, "tensor": [[4.0, 0.21, 0], [-0.21, 4.0, 0], [0, 0, 3.32]]}, {"site": "O1", "mean": -2.72, "tensor": [[-3.67, -0.58, -0.29], [-0.35, -2.82, 0.05], [-0.3, -0.02, -1.68]]}, {"site": "O2", "mean": -2.48, "tensor": [[-1.81, -0.34, -0.12], [-0.62, -2.38, -0.16], [-0.22, 0.33, -3.24]]}], "infrared_active_frequencies_cm-1": [50, 53, 87, 87, 128, 145, 161, 168, 200, 217, 234, 247, 294, 365, 385, 396, 436, 447, 494, 564], "permittivity_that_each_adds": [0.89, 0.42, 0.57, 0.21, 5.54, 0.34, 1.87, 0.0, 1.54, 0.55, 0.97, 1.01, 3.23, 0.53, 0.1, 0.15, 0.04, 0.03, 0.58, 0.13], "other_optical_frequencies_cm-1": [63, 74, 97, 106, 137, 137, 179, 182, 223, 270, 296, 305, 330, 387, 447, 501, 538, 612], "highest_polar_longitudinal_frequency_cm-1": 607}, "structure": {"cell": {"a": 10.327, "c": 10.749}, "sites": [["Bi", "18f", 0.05, 0.2571, 0.2031], ["In", "3a", 0, 0, 0], ["In", "3b", 0, 0, 0.5], ["O", "18f", 0.0202, 0.1725, 0.8715], ["O", "18f", 0.0562, 0.2017, 0.3936]], "relaxed_in": "r²SCAN", "starting_structure": "a calculated one from the Alexandria database"}, "ground_state": {"method": "r²SCAN", "program": "dft", "energy_above_hull_meV_per_atom": 59, "magnetic_order": "none"}, "notes_on_the_results": {"notes": ["Of the 18.7 that the ions add to the mean permittivity, 5.54 comes from the vibration at 128 cm⁻¹ (kinetic energy 43% O, 38% In and 19% Bi), 3.23 from that at 294 cm⁻¹ (85% O) and 1.87 from that at 161 cm⁻¹ (40% In, 35% O and 25% Bi). The lowest vibration that adds 0.1 or more is at 50 cm⁻¹ (76% Bi and 16% In), and adds 0.89. The polar vibrations' mean frequency, weighted by what each adds and taken over inverse squares, is 126 cm⁻¹.", "The lowest optical vibration's kinetic energy is 76% Bi and 16% In, and the highest one's 98% O.", "The structure's symmetry forbids piezoelectricity.", "The remaining notes are on the crystal's structure and ground state.", "Without spin–orbit coupling, a wide gap in r²SCAN of an oxide of Bi is typically within about 10% of the measured edge of absorption."]}, "run_times": {"this_property": ["r²SCAN DFPT Γ-point phonons, permittivity and Born charges with their ground state (20 atoms, 54 k-points, further k-points of its own for the field's response): 74 s on 16 vCPUs (AMD EPYC)."]}}